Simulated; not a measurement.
{"formula": "KNaO", "space_group": "P4/nmm", "property": "spin–orbit splittings at the band edges", "method": {"name": "r²SCAN with spin–orbit coupling", "program": "dft", "known_error": "In our tests on 11 semiconductors with no atom heavier than tellurium, r²SCAN's split-off energies were typically 5% under the measured ones (in Carrier and Wei, arXiv:cond-mat/0403409), while its gaps are usually too narrow, and its spin splittings have had only one test against measurement (Sakano et al., arXiv:1205.3005)."}, "notes": ["The bands, and so the gap, were made self-consistent with spin–orbit coupling, with no atom moved.", "The crystal has an inversion, which with time reversal keeps every level twofold, so no band's spins are split.", "The remaining notes are on the crystal's structure and ground state.", "The gap in r²SCAN is typically 20 to 30% too narrow, by our tests."], "values": {"r²SCAN_gap_without_the_coupling_eV": 3.03, "r²SCAN_gap_with_the_coupling_eV": 3.02, "valence_top_at": "Z", "conduction_bottom_at": "Γ", "valence_spin_splitting_meV": 0, "valence_spin_splitting_coefficient_α_eV_Å": 0, "conduction_spin_splitting_meV": 0, "conduction_spin_splitting_coefficient_α_eV_Å": 0}, "structure": {"origin_choice": 2, "cell": {"a": 3.966, "c": 6.175}, "sites": [["K", "2c", 0.25, 0.25, 0.365], ["Na", "2a", 0.75, 0.25, 0], ["O", "2c", 0.25, 0.25, 0.7937]], "relaxed_in": "r²SCAN", "starting_structure": "a calculated one from the Materials Project"}, "ground_state": {"method": "r²SCAN", "program": "dft", "energy_above_hull_meV_per_atom": 2, "magnetic_order": "none"}, "notes_on_the_results": {"notes": ["Without the coupling, neither edge is a threefold level that lies clear of the other bands, so no split-off energy is given."]}, "run_times": {"this_property": ["r²SCAN+SOC single point with band energies (6 atoms, 96 k-points, with a search for the band edges over many further k-points): 5 s on 16 vCPUs (AMD EPYC)."]}}